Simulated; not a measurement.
{"formula": "PbCl2", "space_group": "Pnma", "property": "relaxed structure and ground state", "method": {"name": "rVV10", "program": "VASP 6.6.1", "in_general": "The crystal is relaxed with density functional theory in VASP, a plane-wave PAW code, using rVV10, a nonlocal van der Waals functional, with spin. DFT starts from a learned potential's guess (PET-MAD or PET-OMat) where that lies near the starting structure, and from the starting structure too where the guess goes far. A few collinear magnetic orders are tried wherever a moment survives, and the relaxation keeps the starting symmetry unless such an order lowers it. All this is at 0 K, for perfectly ordered crystals, without zero-point energy, spin–orbit coupling or a Hubbard U. VASP gives the energies, forces and stresses, and our own optimiser moves the atoms and the cell, with the stress corrected for the finite cutoff.", "caveats": ["Spin–orbit coupling, which is left out, may narrow this gap. In our tests on 186 insulators with lead, pooled over methods from PBE and r²SCAN to hybrids and G₀W₀, it took 0.3 eV off the gap in the median, and up to 1.4."]}, "values": {"volume_Å3_per_atom": 26.64, "density_g_per_cm3": 5.78, "formation_energy_eV_per_atom": -1.392, "band_gap_eV": 3.64, "least_direct_gap_eV": 3.73, "magnetic_order": "none"}, "structure": {"cell": {"a": 7.642, "b": 4.565, "c": 9.163}, "sites": [["Pb", "4c", 0.2382, 0.25, 0.0981], ["Cl", "4c", 0.0201, 0.25, 0.837], ["Cl", "4c", 0.1419, 0.25, 0.423]], "relaxed_in": "rVV10", "starting_structure": "a measured one from the Crystallography Open Database", "before_relaxation": {"space_group": "Pnma", "cell": {"a": 7.608, "b": 4.525, "c": 9.03}, "sites": [["Pb", "4c", 0.2383, 0.25, 0.0956], ["Cl", "4c", 0.0232, 0.25, 0.837], ["Cl", "4c", 0.139, 0.25, 0.4258]]}}, "measured": ["Measured at an unlisted temperature: a = 7.608 Å, b = 4.525 Å and c = 9.030 Å (Wyckoff, Crystal Structures, volume 1, 1963; COD 9009195). The relaxed volume is 2.8% larger. In the measured cell, the relaxed fractional coordinates put every atom within 0.04 Å of its measured place."], "notes_on_the_results": {"notes": ["Relaxed PbCl₂: space group Pnma, 12 atoms in the primitive cell, 26.64 Å³ per atom, 5.78 g/cm³", "Neighbours: Pb has 7 Cl at 2.92 to 3.09 Å [2 more Cl at 3.66 Å]. Cl1 has 3 Pb (1 at 2.92 and 2 at 3.08 Å). Cl2 has 4 Pb (2 at 2.94, 1 at 3.07 and 1 at 3.09 Å).", "Formation energy: −1.392 eV per atom, from fcc Pb (space group Fm-3m) and Cl₂ molecules.", "Magnetism: no moments survive from a start with parallel spins.", "Band gap (rVV10): 3.64 eV, indirect, from a point near k = (0, 0.47, 0.25) to a point near k = (0.38, 0.27, 0.02). The least direct gap is 3.73 eV, at a point near k = (0.33, 0.31, 0). Spin–orbit coupling, which is left out, may narrow this gap. In our tests on 186 insulators with lead, pooled over methods from PBE and r²SCAN to hybrids and G₀W₀, it took 0.3 eV off the gap in the median, and up to 1.4. Here k is in the reciprocal axes of the conventional cell."]}, "run_times": {"this_calculation": ["VASP, rVV10 single point (12 atoms, 16 k-points, spin-polarised, light settings): 61 s on 16 vCPUs (AMD EPYC).", "The learned potential PET-OMat, finite-difference Hessian to precondition DFT's relaxation, 2 runs (12 atoms): 8 to 10 s each on 4 vCPUs (AMD EPYC).", "VASP, rVV10 relaxation, 2 runs (12 atoms): 2.6 min (60 k-points, 3 steps) and 5.8 min (16 k-points, 6 steps) on 16 vCPUs (AMD EPYC).", "VASP, rVV10 single point with band energies (12 atoms, 45 k-points, bands at 202 k-points): 5.7 min on 16 vCPUs (AMD EPYC).", "Together these used 4.1 vCPU-hours."]}}